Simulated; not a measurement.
{"material": "amorphous Be₀.₆La₀.₄O₁.₀₃N₀.₁₁ on GaN", "family": "amorphous insulators on GaN and silicon carbide", "design": {"channel": "GaN", "host": "Be", "guest": "La", "share": 0.4, "nitrogen": 0.1}, "what": "one cell of amorphous Be₀.₆La₀.₄O₁.₀₃N₀.₁₁", "formula": "Be33La22N6O57", "method": "Quenched from the melt with the learned potential PET-MAD, which also gave the vibrations, and relaxed with its cell in r²SCAN (our DFT code). The gap with vibrations is from one snapshot, so its difference from the gap at rest is noisy. A gap is at Γ. It passes over one filled level for every 20 anions, and up to as many empty ones that are spread over fewer than ten atoms. The optical permittivity is from r²SCAN in VASP.", "check_against_measurements": {"summary": "Barriers for holes were compared with 18 photoemission values from three groups, mostly of simple oxides on GaN. A change of insulator within one group's values was 0.63 eV off, against 1.03 eV for predicting no change, but among the metal oxides alone it was hardly better than predicting no change. Barriers for electrons failed the same check (1.6 eV off, no better than no change), and oxynitrides, the interface's own dipole and the other properties are unchecked.", "properties": {"barrier for holes": {"bar": "missed, with an error in a change of 0.63 eV, where 0.5 was allowed and predicting no change gives 1.03", "least_change_taken_as_resolved": "0.65 eV"}}, "failed": {"barrier for electrons": "an error in a change of 1.63 eV, against a bar of 0.50 and 1.60 for predicting no change"}}, "known_limit": "Against 12 measured cases on GaN and SiC, ten of this method's conduction edges were within about 0.8 eV, as often high as low. MgO's was about 3 eV too low, and that of an oxide of Al and Ti 1.5 eV too high. So a change in the barrier for electrons between insulators was no better than predicting none.", "caveats": ["By our own rule, a cell is partly crystallised if its cations' strongest Bragg peak is over half a perfect crystal's. Glassy ones have 0.15 to 0.4 of it, and some lie between.", "The hybrid's gaps of these glasses can miss those of real films by about 2 eV either way. Silica's is 9.9 eV against a measured 8.9 (Afanas'ev and Stesmans, 2000), and MgO's barriers on GaN are 2.3 eV for holes and 0.1 for electrons, against a measured 1.2 and 2.8 (Supardan and colleagues, 2019)."], "quench_ps": 13.8, "partly_crystallised": false, "density_g_cm3": 4.746, "optical_permittivity_zz": 3.764, "gap_ev": {"r2scan": 3.205, "hse06": 4.153, "dielectric_dependent_pbe0": 5.015, "dielectric_dependent_pbe0_with_vibrations": 4.849}, "cations": {"Be": {"anions_around": 3.455, "median_bond_angstrom": 1.615}, "La": {"anions_around": 7.0, "median_bond_angstrom": 2.514}}, "largest_force_left_ev_angstrom": 0.044, "structure_from_learned_potential": {"lattice_angstrom": [[11.475, 0.0, 0.0], [0.0, 11.475, 0.0], [0.0, 0.0, 11.475]], "sites_fractional": [["Be", 0.0399, 0.8162, 0.213], ["O", 0.5265, 0.8762, 0.8232], ["Be", 0.1324, 0.5464, 0.0891], ["O", 0.45, 0.1607, 0.6352], ["O", 0.1342, 0.4788, 0.6288], ["O", 0.8239, 0.4043, 0.8617], ["O", 0.4119, 0.5042, 0.1092], ["Be", 0.8275, 0.7558, 0.1957], ["O", 0.6735, 0.2764, 0.9908], ["Be", 0.8405, 0.2869, 0.8022], ["O", 0.6016, 0.6535, 0.7568], ["La", 0.9406, 0.1589, 0.5107], ["O", 0.4401, 0.9422, 0.5148], ["N", 0.2336, 0.6472, 0.0488], ["La", 0.6074, 0.6049, 0.1257], ["O", 0.0732, 0.4274, 0.8485], ["O", 0.0798, 0.8499, 0.0798], ["O", 0.4915, 0.1526, 0.074], ["O", 0.9167, 0.9339, 0.5068], ["O", 0.8461, 0.1994, 0.1063], ["O", 0.5947, 0.3445, 0.6276], ["O", 0.1649, 0.5912, 0.4431], ["O", 0.8608, 0.175, 0.8791], ["O", 0.9336, 0.9612, 0.9266], ["O", 0.4301, 0.7404, 0.1228], ["Be", 0.7276, 0.4137, 0.9595], ["La", 0.6534, 0.3773, 0.4071], ["O", 0.7738, 0.5047, 0.0499], ["Be", 0.2105, 0.6419, 0.3282], ["Be", 0.3093, 0.48, 0.0208], ["La", 0.1568, 0.951, 0.8927], ["La", 0.9187, 0.4766, 0.6128], ["La", 0.7963, 0.6389, 0.8864], ["O", 0.4031, 0.7004, 0.8787], ["La", 0.5317, 0.7831, 0.6119], ["O", 0.301, 0.6459, 0.6425], ["Be", 0.9749, 0.3526, 0.312], ["Be", 0.8866, 0.952, 0.3645], ["O", 0.0897, 0.3045, 0.2506], ["O", 0.0995, 0.7318, 0.6623], ["La", 0.1997, 0.3659, 0.4501], ["Be", 0.7823, 0.9105, 0.514], ["Be", 0.2354, 0.777, 0.6381], ["O", 0.5213, 0.5065, 0.3085], ["Be", 0.2015, 0.5841, 0.5748], ["O", 0.0162, 0.7506, 0.8717], ["N", 0.8561, 0.4002, 0.2508], ["O", 0.8864, 0.6577, 0.704], ["Be", 0.2166, 0.3351, 0.1894], ["O", 0.197, 0.4234, 0.0829], ["Be", 0.7688, 0.1736, 0.99], ["O", 0.2912, 0.863, 0.7376], ["O", 0.3366, 0.8868, 0.97], ["Be", 0.9647, 0.096, 0.9287], ["Be", 0.54, 0.2102, 0.7243], ["Be", 0.4541, 0.2858, 0.5691], ["La", 0.4774, 0.4875, 0.7495], ["Be", 0.8322, 0.5241, 0.327], ["Be", 0.3878, 0.8425, 0.8388], ["N", 0.6899, 0.9107, 0.6126], ["O", 0.6993, 0.0444, 0.9996], ["Be", 0.7149, 0.2563, 0.6302], ["Be", 0.1694, 0.7494, 0.1223], ["Be", 0.9677, 0.82, 0.9834], ["O", 0.5299, 0.9709, 0.2746], ["O", 0.7394, 0.9504, 0.3841], ["La", 0.1869, 0.6051, 0.8301], ["O", 0.0014, 0.5401, 0.0966], ["O", 0.8602, 0.7746, 0.0517], ["O", 0.4857, 0.258, 0.4372], ["O", 0.8515, 0.2875, 0.6694], ["N", 0.9233, 0.8442, 0.2759], ["O", 0.814, 0.6226, 0.2355], ["O", 0.1414, 0.1967, 0.5714], ["O", 0.9404, 0.0766, 0.3212], ["O", 0.9914, 0.3497, 0.4477], ["O", 0.4928, 0.718, 0.4212], ["La", 0.2865, 0.0361, 0.604], ["Be", 0.6055, 0.2207, 0.0985], ["O", 0.7418, 0.2143, 0.4957], ["La", 0.5951, 0.0688, 0.5039], ["La", 0.0411, 0.7736, 0.4555], ["La", 0.7284, 0.9838, 0.7971], ["O", 0.3185, 0.4407, 0.8878], ["O", 0.8038, 0.5228, 0.4567], ["La", 0.3542, 0.8569, 0.3452], ["La", 0.8432, 0.9827, 0.1313], ["O", 0.2692, 0.0463, 0.3245], ["O", 0.4911, 0.2712, 0.8357], ["O", 0.2541, 0.1099, 0.7994], ["O", 0.3165, 0.3705, 0.2825], ["O", 0.6917, 0.8297, 0.1926], ["La", 0.9939, 0.3445, 0.0161], ["O", 0.3506, 0.37, 0.6082], ["La", 0.5386, 0.9164, 0.0563], ["La", 0.1888, 0.3096, 0.7387], ["Be", 0.3483, 0.6303, 0.1464], ["Be", 0.4566, 0.6125, 0.3585], ["O", 0.6001, 0.4602, 0.9164], ["O", 0.6501, 0.2587, 0.2199], ["La", 0.4233, 0.1699, 0.2693], ["N", 0.0861, 0.1375, 0.9844], ["Be", 0.3508, 0.7441, 0.0017], ["O", 0.3346, 0.6057, 0.2879], ["Be", 0.5783, 0.3292, 0.9127], ["Be", 0.7859, 0.2868, 0.1952], ["Be", 0.6475, 0.9046, 0.2948], ["Be", 0.8717, 0.5236, 0.1488], ["N", 0.1561, 0.7543, 0.2648], ["O", 0.2674, 0.2104, 0.1438], ["O", 0.6643, 0.1516, 0.7125], ["O", 0.6288, 0.7325, 0.9702], ["Be", 0.9924, 0.7278, 0.7402], ["La", 0.1125, 0.0972, 0.2024], ["O", 0.2189, 0.8488, 0.5138], ["Be", 0.5456, 0.7303, 0.8604], ["Be", 0.3979, 0.4711, 0.2454], ["La", 0.3318, 0.2126, 0.9593]]}, "structure_after_r2scan": {"lattice_angstrom": [[11.394, -0.26, -0.122], [-0.26, 11.407, -0.151], [-0.122, -0.151, 11.717]], "sites_fractional": [["Be", 0.0594, 0.8259, 0.2145], ["O", 0.5177, 0.8812, 0.8235], ["Be", 0.1361, 0.5366, 0.0844], ["O", 0.4408, 0.167, 0.6273], ["O", 0.1447, 0.4752, 0.6235], ["O", 0.839, 0.3957, 0.8902], ["O", 0.4205, 0.515, 0.1087], ["Be", 0.8812, 0.7399, 0.1933], ["O", 0.668, 0.2746, 0.9921], ["Be", 0.8452, 0.2867, 0.8117], ["O", 0.5977, 0.6627, 0.7599], ["La", 0.9355, 0.158, 0.5102], ["O", 0.4316, 0.9371, 0.5281], ["N", 0.2357, 0.6403, 0.0465], ["La", 0.6221, 0.6446, 0.1422], ["O", 0.0841, 0.4156, 0.84], ["O", 0.0874, 0.8446, 0.0815], ["O", 0.481, 0.1522, 0.0719], ["O", 0.9169, 0.9273, 0.5006], ["O", 0.8431, 0.1964, 0.1067], ["O", 0.5986, 0.3576, 0.6201], ["O", 0.1731, 0.5827, 0.4366], ["O", 0.8593, 0.1685, 0.8821], ["O", 0.9232, 0.9524, 0.938], ["O", 0.4267, 0.7527, 0.1201], ["Be", 0.7311, 0.4098, 0.9712], ["La", 0.6595, 0.3799, 0.4037], ["O", 0.7598, 0.5102, 0.0629], ["Be", 0.2151, 0.6363, 0.3249], ["Be", 0.3143, 0.4908, 0.0187], ["La", 0.1499, 0.9483, 0.8925], ["La", 0.9326, 0.4744, 0.613], ["La", 0.7774, 0.6273, 0.8853], ["O", 0.3959, 0.7025, 0.8766], ["La", 0.5247, 0.7798, 0.6096], ["O", 0.3027, 0.6564, 0.6352], ["Be", 0.9782, 0.3478, 0.31], ["Be", 0.89, 0.9514, 0.3639], ["O", 0.0921, 0.3066, 0.2484], ["O", 0.087, 0.717, 0.6607], ["La", 0.207, 0.3611, 0.4453], ["Be", 0.7792, 0.9115, 0.5094], ["Be", 0.2232, 0.7746, 0.6375], ["O", 0.5312, 0.5164, 0.308], ["Be", 0.2095, 0.5812, 0.5668], ["O", 0.0163, 0.7531, 0.8727], ["N", 0.8592, 0.3984, 0.2523], ["O", 0.8784, 0.6384, 0.7181], ["Be", 0.219, 0.3359, 0.189], ["O", 0.2044, 0.4162, 0.0773], ["Be", 0.765, 0.1715, 0.9918], ["O", 0.2763, 0.8612, 0.7407], ["O", 0.3267, 0.8835, 0.9654], ["Be", 0.9586, 0.0878, 0.9358], ["Be", 0.525, 0.1979, 0.7284], ["Be", 0.4649, 0.2953, 0.5657], ["La", 0.4826, 0.4867, 0.7489], ["Be", 0.8512, 0.5213, 0.3289], ["Be", 0.377, 0.8415, 0.8365], ["N", 0.6904, 0.9154, 0.6108], ["O", 0.6914, 0.0456, 0.9971], ["Be", 0.7102, 0.2659, 0.6338], ["Be", 0.169, 0.7393, 0.1207], ["Be", 0.968, 0.814, 0.9883], ["O", 0.5199, 0.9865, 0.2971], ["O", 0.7388, 0.9471, 0.3833], ["La", 0.189, 0.6013, 0.8239], ["O", 0.0046, 0.5288, 0.0959], ["O", 0.8648, 0.761, 0.0619], ["O", 0.4887, 0.2609, 0.4352], ["O", 0.8468, 0.2956, 0.6817], ["N", 0.9395, 0.8525, 0.2713], ["O", 0.8426, 0.623, 0.2438], ["O", 0.1411, 0.1922, 0.5689], ["O", 0.9342, 0.081, 0.3248], ["O", 0.9958, 0.342, 0.4433], ["O", 0.5045, 0.7301, 0.4158], ["La", 0.2767, 0.0312, 0.6101], ["Be", 0.5992, 0.2213, 0.096], ["O", 0.7399, 0.2213, 0.5012], ["La", 0.5893, 0.0699, 0.5055], ["La", 0.0297, 0.7596, 0.4484], ["La", 0.7181, 0.987, 0.797], ["O", 0.3256, 0.4477, 0.8875], ["O", 0.8272, 0.5307, 0.4555], ["La", 0.3489, 0.8601, 0.3518], ["La", 0.8288, 0.9738, 0.1319], ["O", 0.2631, 0.0436, 0.3227], ["O", 0.4814, 0.2659, 0.8333], ["O", 0.2475, 0.1113, 0.801], ["O", 0.3226, 0.3771, 0.2784], ["O", 0.664, 0.8563, 0.1845], ["La", 0.9989, 0.3337, 0.0134], ["O", 0.3589, 0.3777, 0.5992], ["La", 0.5212, 0.9321, 0.0487], ["La", 0.2048, 0.3074, 0.7301], ["Be", 0.3546, 0.6356, 0.1463], ["Be", 0.4646, 0.6202, 0.3551], ["O", 0.622, 0.4518, 0.8903], ["O", 0.6483, 0.2566, 0.2168], ["La", 0.4213, 0.1727, 0.2678], ["N", 0.0848, 0.132, 0.9887], ["Be", 0.3458, 0.7433, 0.0001], ["O", 0.3421, 0.6136, 0.2847], ["Be", 0.5835, 0.3223, 0.9001], ["Be", 0.7858, 0.2838, 0.1945], ["Be", 0.6348, 0.9182, 0.2977], ["Be", 0.8734, 0.5159, 0.1495], ["N", 0.1587, 0.7456, 0.2626], ["O", 0.2623, 0.2076, 0.1481], ["O", 0.6531, 0.1577, 0.7129], ["O", 0.6235, 0.7404, 0.9701], ["Be", 0.9861, 0.7184, 0.7457], ["La", 0.1048, 0.094, 0.2049], ["O", 0.2033, 0.8449, 0.5165], ["Be", 0.5394, 0.7384, 0.8612], ["Be", 0.4084, 0.4771, 0.2399], ["La", 0.3154, 0.2238, 0.9665]]}, "run_times": ["r²SCAN and HSE06 on the channel's crystal in our DFT code (4 atoms): 11 s on 16 vCPUs (Intel Xeon).", "melt, quench and vibrations of the glass with PET-MAD, 6 runs (118 atoms): 1,017 to 1,913 s each on 4 vCPUs (AMD EPYC, Intel Xeon).", "r²SCAN relaxation of the glass in our DFT code, 6 runs (118 atoms): 192 to 790 s each on 16 vCPUs (AMD EPYC, Intel Xeon).", "levels of the glass in our DFT code, once with HSE06 and twice with dielectric-dependent PBE0, 6 runs (118 atoms): 216 to 395 s each on 16 vCPUs (AMD EPYC, Intel Xeon).", "melt and quench of the insulator on the channel with PET-MAD, 10 runs (301 atoms): 750 to 2,170 s each on 16 vCPUs (AMD EPYC, Intel Xeon).", "r²SCAN relaxation of the stack in our DFT code, 10 runs (391 atoms): 477 to 1,384 s each on 16 vCPUs (AMD EPYC, Intel Xeon)."]}